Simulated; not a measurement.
{"formula": "FeTaTe2", "space_group": "P2_1/c", "property": "Bader charges", "method": {"name": "r²SCAN+rVV10, with Bader's analysis of the density", "program": "our DFT code", "known_error": "In our tests on over 100 crystals, our DFT code's and VASP's mean charges of an element differed by 0.01 e in the median, and by about 0.3 e at most, in perchlorates, where our DFT code's match a calculation with all the electrons."}, "notes": ["A Bader charge is not an oxidation state: in a salt it's usually smaller, and in an alloy it also counts how the atoms share the space.", "Our own script averages the atoms' charges, and gives any maximum of the density on a bond between two like atoms of a non-metal or metalloid to those atoms.", "Electrons between the atoms, as in an electride, count as an atom's unless the density has a maximum there.", "The values leave out spin–orbit coupling.", "The remaining notes are on the crystal's structure and ground state.", "r²SCAN+rVV10 can give a metal moments that are too large, or that the real one lacks, and can choose the wrong order.", "r²SCAN puts the magnetic metals Cr, Fe and Co too low in energy beside many of their compounds, so this crystal's energy above the hull may be too high."], "caution": "The crystal's structure or ground state is in some doubt; see the notes after the results.", "structure": {"cell": {"a": 8.267, "b": 6.319, "c": 8.023, "beta": 116.02}, "sites": [["Fe", "4e", 0.1021, 0.1421, 0.059], ["Ta", "4e", 0.0208, 0.528, 0.8225], ["Te", "4e", 0.232, 0.75, 0.6495], ["Te", "4e", 0.3072, 0.24, 0.9016]], "relaxed_in": "r²SCAN+rVV10", "starting_structure": "a calculated one from the Alexandria database"}, "values": {"mean_charges_e": {"Fe": 0.04, "Ta": 1.09, "Te": -0.57}, "mean_basin_volumes_Å3": {"Fe": 12.4, "Ta": 15.4, "Te": 33.1}}, "ground_state": {"method": "r²SCAN+rVV10", "program": "our DFT code", "energy_above_hull_meV_per_atom": 48, "magnetic_order": "ferromagnetic", "kind_of_order_is_decided_in_this_method": false}, "notes_on_the_results": {"notes": ["The remaining notes are on the crystal's structure and ground state.", "The magnetic order is undecided, since the lowest states are too close to rank with confidence."]}, "run_times": {"this_property": ["Our DFT code, r²SCAN+rVV10 single point with Bader charges (16 atoms, 240 k-points, spin-polarised): 1.9 min on 16 vCPUs (AMD EPYC)."]}}